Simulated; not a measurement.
{"material": "amorphous SiO₂/largely crystalline HfO₂ with an oxide layer of 75% Li and 25% Dy", "family": "dipole layers between amorphous silica and largely crystalline hafnia", "design": {"dopant": "Li", "codopant": "Dy", "share": 25}, "added_cations_1e14_per_cm2": {"Dy": 1.81, "Li": 5.44}, "method": "Learned potentials made this structure. NEP89 quenched the two films, and PET-MAD relaxed them, and then, with every mass set to 25 u, melted the middle of the stack at 5000 K, held it at 3200 K for 4.5 ps, cooled it to 1400 K in 9 ps and then to 100 K, and relaxed it. r²SCAN in our DFT code at 500 eV (PAW, Γ point, dipole correction) then relaxed it for up to 12 steps, towards 0.12 eV/Å. Atoms tagged 0 stayed where the potentials put them, and those tagged 2 moved as one body. The undoped stacks' and crystalline oxides' values were calculated beforehand in our DFT code, with the same PAW files. A threshold shift is the vacuum step of a blank, which is the same stack with a layer of HfO₂, less this stack's. The learned potential is poor for open 4f shells, so it melted Y in place of Dy, and only the DFT relaxation tells the two apart. There Dy is trivalent, with its 4f electrons held in the core, so their levels are left out of the gap.", "check_against_measurements": "This method missed its check: for six elements, differences between mean shifts were 0.32 V off, where 0.25 was allowed and predicting no change gives 0.44. That supports a large change's direction, and not its size. The other quantities are unchecked. Measured with Dy alone, in other stacks: about −0.25 V from a 1 nm cap, of which an unknown share reached the interface (Van Elshocht et al., Journal of Vacuum Science and Technology B 27, 209, 2009). No measured shift was compared for Li.", "limits": "There is no silicon channel, gate metal or fixed charge, and the layer was put at the interface by hand. The potentials have no explicit long-range electrostatics. PET-MAD's energies favour large dipoles more than r²SCAN's do, so it probably exaggerates differences between layers. The slab's free faces can set its gap. The melt's height is fixed by an assumed volume for each oxide, which the added thickness mostly repeats.", "note": "This is one small glass. Its step scatters from glass to glass by 0.6 to 1.2 V, depending on the layer, so only the mean of many is a prediction. A state's shares are as our DFT code divides it among the atoms, and another division would give other shares.", "caution": "Some of these results are doubtful; see the notes after them.", "zero_of_the_shifts": "The blank only adds HfO₂ to HfO₂, which should shift nothing, yet its vacuum step lies 0.26 ± 0.05 V from that of the stack with no layer, for an unknown cause. So the zero of these shifts is unsure by about that much, and those from the blank were mostly more negative than the measured ones.", "threshold_shift_of_all_cells_V": {"mean": -0.707, "standard_error": 0.075, "cells": 128, "mean_from_the_stack_with_no_layer": -0.443}, "r2SCAN": {"vacuum_step_hafnia_less_silica_eV": -1.152, "slab_gap_eV": 4.42, "highest_filled_state_shares": {"O": 0.95, "Si": 0.0, "Hf": 0.05, "Li": 0.0, "Dy": 0.0}, "lowest_empty_state_shares": {"O": 0.43, "Si": 0.01, "Hf": 0.55, "Li": 0.01, "Dy": 0.01}, "threshold_shift_V": -0.672, "largest_force_left_eV_per_angstrom": 0.096, "dopants": {"Dy": {"effective_coordination_number": 5.2, "oxygen_bond_angstrom": 2.265, "share_of_its_oxygens_on_Si": 0.67, "share_of_its_oxygens_on_Hf": 0.58}, "Li": {"effective_coordination_number": 2.8, "oxygen_bond_angstrom": 1.958, "share_of_its_oxygens_on_Si": 0.88, "share_of_its_oxygens_on_Hf": 0.31}}, "Si_O_Si_bridges": 40, "oxygens_on_one_Si": 17, "O_O_bonds": 0}, "structure_from_the_learned_potentials": {"cell_angstrom": [10.5, 10.5, 28.0], "elements": "O Si O O O O O O Si Si O O O Si O O O Si O O Si O O O Si Si O Si Si Si Si O O O O O O Si Si O Si O Si O O O O O Si Si O O O Si O O O Si O O Si O Si O O Si Si O O O O O Hf O O O Hf O O O O O O O O O Hf O Hf O O O O O O O Hf O O O O O Hf O Hf O O O Hf O Hf Hf Hf O O O Hf O Hf Hf O O O Hf Hf O Hf O Hf O O Hf O O O Hf O Hf Hf Hf O Hf O O O Li Li O Li Li O Dy O Li O Dy Li O", "tags": "11000011000111110101000110110001100010001001010111000100100101010110100021211122221122221212212211122111121222221212111121122122212211111212211111111111111111", "positions_angstrom": [[9.142, 10.457, 11.898], [0.764, 1.188, 9.494], [7.84, 9.416, 5.832], [8.157, 5.403, 7.622], [1.144, 0.239, 6.079], [3.814, 4.537, 5.82], [3.654, 8.118, 11.433], [6.992, 0.874, 9.725], [5.002, 1.686, 6.355], [2.759, 5.348, 6.782], [5.724, 2.92, 5.609], [5.813, 0.543, 12.327], [4.565, 10.477, 10.056], [4.656, 1.033, 11.358], [2.291, 0.279, 14.308], [3.536, 5.74, 12.691], [7.448, 3.324, 9.13], [10.105, 3.681, 11.085], [1.737, 1.59, 8.201], [3.218, 1.128, 12.118], [8.158, 5.497, 5.994], [0.932, 2.723, 5.881], [3.029, 6.828, 6.201], [9.328, 4.725, 10.092], [10.06, 9.026, 11.949], [9.995, 9.21, 8.885], [0.528, 4.533, 12.076], [9.363, 1.358, 12.73], [6.322, 9.556, 6.398], [4.019, 7.942, 6.817], [8.679, 4.283, 8.672], [5.23, 5.708, 10.161], [8.994, 2.781, 11.955], [1.177, 5.092, 6.681], [6.14, 9.698, 8.016], [0.122, 8.522, 5.836], [0.463, 1.446, 12.943], [4.744, 5.787, 8.679], [5.435, 4.437, 6.063], [9.903, 0.354, 8.934], [4.048, 7.314, 12.719], [5.652, 0.36, 5.738], [0.051, 3.935, 6.459], [8.149, 2.285, 16.385], [9.838, 3.474, 7.854], [5.143, 2.492, 10.553], [8.956, 8.503, 7.872], [1.441, 0.272, 10.654], [1.762, 0.434, 12.68], [6.246, 2.248, 9.275], [4.578, 7.365, 8.253], [5.369, 8.294, 5.985], [9.338, 4.465, 5.505], [6.758, 6.17, 16.884], [8.583, 6.984, 5.594], [2.973, 9.179, 6.726], [0.379, 2.599, 10.191], [1.333, 9.26, 6.683], [5.412, 1.902, 7.9], [7.222, 4.646, 17.187], [9.041, 8.372, 6.25], [6.6, 8.781, 10.407], [1.845, 1.586, 6.582], [3.602, 7.953, 14.229], [5.596, 4.886, 7.626], [8.346, 3.876, 16.109], [6.097, 10.022, 9.56], [3.397, 1.702, 6.172], [1.007, 9.36, 12.684], [3.217, 5.222, 8.365], [0.969, 8.95, 8.24], [6.674, 5.241, 5.365], [6.665, 7.799, 22.209], [4.143, 5.908, 18.947], [0.122, 6.06, 22.582], [3.332, 3.572, 16.52], [8.592, 8.254, 17.51], [4.192, 2.459, 18.957], [2.564, 9.556, 22.63], [5.368, 9.548, 22.579], [2.882, 4.301, 20.806], [0.163, 4.312, 20.619], [4.223, 9.571, 19.03], [1.58, 5.548, 18.375], [2.564, 6.05, 22.623], [8.138, 0.802, 20.818], [6.664, 0.799, 22.206], [7.81, 9.553, 22.635], [10.435, 4.368, 18.488], [0.169, 0.803, 20.622], [8.308, 9.938, 16.517], [0.114, 2.564, 22.573], [2.888, 0.801, 20.814], [6.673, 0.855, 17.783], [5.419, 7.793, 20.621], [8.141, 7.806, 20.825], [5.472, 8.03, 15.083], [5.116, 9.137, 16.703], [6.628, 9.524, 14.519], [5.411, 4.298, 20.613], [2.558, 2.555, 22.624], [2.72, 7.77, 17.295], [4.75, 0.711, 18.014], [1.479, 9.436, 19.037], [1.857, 4.96, 13.471], [0.171, 7.817, 20.63], [1.481, 2.965, 18.682], [8.135, 4.307, 20.812], [4.002, 6.05, 21.096], [7.805, 2.552, 22.624], [9.253, 6.056, 21.109], [1.414, 4.305, 22.202], [3.183, 1.879, 15.364], [5.417, 0.795, 20.618], [10.49, 0.842, 17.433], [5.367, 6.044, 22.574], [4.575, 7.76, 18.187], [9.804, 4.317, 16.626], [1.055, 7.567, 18.594], [8.671, 0.938, 18.159], [5.363, 2.551, 22.571], [10.491, 8.003, 16.941], [5.689, 7.43, 13.045], [1.42, 7.806, 22.212], [1.415, 0.805, 22.207], [2.849, 0.832, 17.144], [4.004, 9.552, 21.101], [7.81, 6.049, 22.633], [9.248, 2.556, 21.099], [5.234, 6.403, 16.362], [0.12, 9.564, 22.593], [3.998, 2.552, 21.094], [8.053, 4.429, 14.65], [8.243, 1.325, 13.905], [6.816, 7.164, 18.19], [7.038, 0.711, 15.53], [9.116, 2.724, 19.014], [6.66, 4.3, 22.201], [1.447, 0.838, 18.652], [9.257, 9.556, 21.113], [2.889, 7.804, 20.817], [3.13, 4.159, 18.312], [1.129, 6.421, 14.534], [9.59, 6.246, 18.911], [7.673, 7.067, 15.848], [8.915, 6.283, 14.353], [7.742, 3.258, 13.329], [8.941, 9.549, 18.997], [4.549, 4.502, 11.288], [6.788, 4.188, 19.218], [10.041, 8.564, 10.378], [7.134, 9.237, 12.437], [2.488, 3.234, 14.078], [5.182, 7.565, 10.412], [5.103, 1.363, 15.735], [1.676, 8.339, 15.297], [2.817, 9.384, 10.337], [9.118, 8.091, 12.844]]}, "structure_after_r2SCAN": {"cell_angstrom": [10.5, 10.5, 28.0], "elements": "O Si O O O O O O Si Si O O O Si O O O Si O O Si O O O Si Si O Si Si Si Si O O O O O O Si Si O Si O Si O O O O O Si Si O O O Si O O O Si O O Si O Si O O Si Si O O O O O Hf O O O Hf O O O O O O O O O Hf O Hf O O O O O O O Hf O O O O O Hf O Hf O O O Hf O Hf Hf Hf O O O Hf O Hf Hf O O O Hf Hf O Hf O Hf O O Hf O O O Hf O Hf Hf Hf O Hf O O O Li Li O Li Li O Dy O Li O Dy Li O", "tags": "11000011000111110101000110110001100010001001010111000100100101010110100021211122221122221212212211122111121222221212111121122122212211111212211111111111111111", "positions_angstrom": [[9.194, 10.557, 11.861], [0.761, 1.206, 9.485], [7.84, 9.416, 5.832], [8.157, 5.403, 7.622], [1.144, 0.239, 6.079], [3.814, 4.537, 5.82], [3.699, 8.181, 11.398], [6.979, 0.893, 9.724], [5.002, 1.686, 6.355], [2.759, 5.348, 6.782], [5.724, 2.92, 5.609], [5.793, 0.627, 12.277], [4.536, 10.54, 10.021], [4.638, 1.113, 11.311], [2.339, 0.376, 14.258], [3.656, 5.841, 12.687], [7.448, 3.324, 9.13], [10.19, 3.778, 11.018], [1.737, 1.59, 8.201], [3.208, 1.246, 12.064], [8.158, 5.497, 5.994], [0.932, 2.723, 5.881], [3.029, 6.828, 6.201], [9.355, 4.794, 10.046], [10.09, 9.11, 11.942], [9.995, 9.21, 8.885], [0.635, 4.654, 11.958], [9.41, 1.484, 12.662], [6.322, 9.556, 6.398], [4.019, 7.942, 6.817], [8.679, 4.283, 8.672], [5.256, 5.715, 10.15], [9.069, 2.905, 11.886], [1.177, 5.092, 6.681], [6.14, 9.698, 8.016], [0.122, 8.522, 5.836], [0.498, 1.541, 12.918], [4.744, 5.787, 8.679], [5.435, 4.437, 6.063], [9.903, 0.354, 8.934], [4.151, 7.422, 12.696], [5.652, 0.36, 5.738], [0.051, 3.935, 6.459], [8.243, 2.52, 16.233], [9.838, 3.474, 7.854], [5.134, 2.552, 10.51], [8.956, 8.503, 7.872], [1.445, 0.307, 10.653], [1.785, 0.524, 12.645], [6.239, 2.268, 9.265], [4.578, 7.365, 8.253], [5.369, 8.294, 5.985], [9.338, 4.465, 5.505], [6.856, 6.403, 16.778], [8.583, 6.984, 5.594], [2.973, 9.179, 6.726], [0.423, 2.645, 10.15], [1.333, 9.26, 6.683], [5.412, 1.902, 7.9], [7.355, 4.887, 17.054], [9.041, 8.372, 6.25], [6.57, 8.82, 10.385], [1.845, 1.586, 6.582], [3.72, 8.109, 14.17], [5.596, 4.886, 7.626], [8.456, 4.11, 15.955], [6.062, 10.058, 9.546], [3.397, 1.702, 6.172], [1.028, 9.443, 12.692], [3.217, 5.222, 8.365], [0.969, 8.95, 8.24], [6.674, 5.241, 5.365], [6.793, 8.06, 22.068], [4.257, 6.16, 18.825], [0.249, 6.321, 22.441], [3.476, 3.767, 16.39], [8.691, 8.514, 17.366], [4.312, 2.723, 18.83], [2.691, 9.817, 22.488], [5.496, 9.809, 22.438], [3.01, 4.562, 20.664], [0.29, 4.573, 20.478], [4.342, 9.834, 18.903], [1.7, 5.795, 18.199], [2.692, 6.311, 22.482], [8.266, 1.063, 20.677], [6.792, 1.06, 22.064], [7.938, 9.814, 22.494], [10.562, 4.616, 18.336], [0.297, 1.064, 20.481], [8.412, 10.185, 16.381], [0.242, 2.824, 22.432], [3.016, 1.062, 20.673], [6.77, 1.093, 17.632], [5.547, 8.054, 20.48], [8.268, 8.067, 20.684], [5.601, 8.222, 15.005], [5.246, 9.358, 16.594], [6.717, 9.723, 14.421], [5.539, 4.559, 20.472], [2.686, 2.816, 22.483], [2.828, 8.028, 17.189], [4.85, 0.975, 17.906], [1.592, 9.682, 18.912], [1.916, 5.132, 13.389], [0.298, 8.078, 20.488], [1.607, 3.218, 18.542], [8.262, 4.568, 20.671], [4.13, 6.311, 20.955], [7.933, 2.813, 22.483], [9.38, 6.317, 20.968], [1.542, 4.566, 22.061], [3.245, 2.064, 15.271], [5.545, 1.056, 20.477], [10.594, 1.096, 17.299], [5.495, 6.305, 22.433], [4.674, 8.014, 18.074], [9.916, 4.537, 16.479], [1.157, 7.811, 18.448], [8.771, 1.203, 18.008], [5.491, 2.812, 22.43], [10.589, 8.257, 16.804], [5.795, 7.564, 12.98], [1.548, 8.067, 22.071], [1.543, 1.066, 22.066], [2.946, 1.056, 17.044], [4.132, 9.812, 20.96], [7.938, 6.31, 22.492], [9.376, 2.817, 20.958], [5.316, 6.609, 16.304], [0.248, 9.825, 22.452], [4.126, 2.813, 20.954], [8.132, 4.659, 14.5], [8.262, 1.508, 13.794], [6.96, 7.396, 18.077], [7.093, 0.921, 15.42], [9.228, 2.983, 18.872], [6.788, 4.561, 22.06], [1.533, 1.081, 18.538], [9.384, 9.817, 20.972], [3.016, 8.065, 20.676], [3.25, 4.413, 18.159], [1.256, 6.634, 14.41], [9.719, 6.493, 18.773], [7.707, 7.315, 15.698], [8.82, 6.588, 14.092], [7.819, 3.45, 13.219], [9.04, 9.806, 18.849], [4.578, 4.552, 11.321], [6.951, 4.45, 19.084], [10.046, 8.596, 10.388], [7.179, 9.389, 12.356], [2.466, 3.393, 14.019], [5.215, 7.573, 10.371], [5.171, 1.581, 15.59], [1.778, 8.569, 15.159], [2.836, 9.418, 10.315], [9.128, 8.196, 12.833]]}, "notes_on_the_results": {"known_limit": "Where our DFT code holds a lanthanide's 4f shell in the core, it uses pslibrary's PAW files with an added f projector. That projector was set by agreement with VASP, so a repeat in VASP isn't wholly independent. "}, "run_times": ["melt and quench of 2 cells with the learned potential PET-MAD, 64 runs (158 atoms): 2,567 to 4,824 s each on 4 vCPUs (AMD EPYC, Intel Xeon).", "r²SCAN relaxation in our DFT code, 128 runs (158 atoms): 110 to 700 s each on 16 vCPUs (AMD EPYC, Intel Xeon).", "HSE06 single point in our DFT code, 4 runs (158 atoms): 462 to 659 s each on 16 vCPUs (AMD EPYC)."]}